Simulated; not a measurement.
{"formula": "C18H22CuN4O8S2", "space_group": "P-1", "property": "Bader charges", "method": {"name": "r²SCAN+rVV10, with Bader's analysis of the density", "program": "our DFT code", "known_error": "In our tests on over 100 crystals, our DFT code's and VASP's mean charges of an element differed by 0.01 e in the median, and by about 0.3 e at most, in perchlorates, where our DFT code's match a calculation with all the electrons."}, "notes": ["Sites are numbered by element in the order of the structure's list, and are given only where an element's atoms differ by 0.05 e or more.", "A Bader charge is not an oxidation state: in a salt it's usually smaller, and in an alloy it also counts how the atoms share the space.", "Our own script averages the atoms' charges, and gives any maximum of the density on a bond between two like atoms of a non-metal or metalloid to those atoms.", "The remaining notes are on the crystal's structure and ground state.", "Without a U, the gap in r²SCAN+rVV10 of a compound with moments on an open d shell can be several times too narrow.", "r²SCAN+rVV10 can choose the wrong magnetic order, or give one to a crystal that really has none."], "caution": "The crystal's structure or ground state is in some doubt; see the notes after the results.", "structure": {"cell": {"a": 5.924, "b": 8.17, "c": 10.796, "alpha": 78.43, "beta": 79.16, "gamma": 73.63}, "sites": [["N", "2i", 0.0784, 0.0991, 0.1359], ["N", "2i", 0.2399, 0.772, 0.0343], ["H", "2i", -0.0032, 0.0422, 0.2188], ["H", "2i", 0.0374, 0.6541, 0.8018], ["H", "2i", 0.0392, 0.8693, 0.6013], ["H", "2i", 0.088, 0.344, 0.0361], ["H", "2i", 0.1676, 0.7049, 0.1151], ["H", "2i", 0.2563, 0.0681, 0.1403], ["H", "2i", 0.3503, 0.5443, 0.9458], ["H", "2i", 0.3937, 0.7922, 0.0501], ["H", "2i", 0.3862, 0.7385, 0.8458], ["H", "2i", 0.3807, 0.9555, 0.4595], ["H", "2i", 0.5036, 0.5123, 0.2748], ["Cu", "1a", 0, 0, 0], ["C", "2i", 0.0263, 0.713, 0.8854], ["C", "2i", 0.0748, 0.6477, 0.5155], ["C", "2i", 0.1424, 0.3908, 0.4056], ["C", "2i", 0.1423, 0.7921, 0.5298], ["C", "2i", 0.2071, 0.546, 0.4233], ["C", "2i", 0.2697, 0.683, 0.9238], ["C", "2i", 0.3324, 0.8407, 0.4503], ["C", "2i", 0.4006, 0.5929, 0.3446], ["C", "2i", 0.4591, 0.7412, 0.3567], ["O", "2i", 0.13, 0.3542, 0.7777], ["O", "2i", 0.2176, 0.0911, 0.6817], ["O", "2i", 0.266, 0.2963, 0.3304], ["O", "2i", 0.4043, 0.0928, 0.8645], ["S", "2i", 0.3026, 0.1942, 0.7494]], "relaxed_in": "r²SCAN+rVV10", "starting_structure": "a measured one from the Crystallography Open Database"}, "values": {"mean_charges_e": {"N": -1.15, "H": 0.21, "Cu": 1.04, "C": 0.16, "O": -1.35, "S": 3.4}, "charges_of_unlike_sites_e": {"H1": 0.45, "H2": 0.08, "H3": 0.09, "H4": 0.03, "H5": 0.45, "H6": 0.45, "H7": 0.01, "H8": 0.44, "H9": 0.08, "H10": 0.12, "H11": 0.1, "C1": 0.34, "C2": -0.01, "C3": 1.03, "C4": 0.0, "C5": -0.01, "C6": 0.32, "C7": 0.0, "C8": 0.0, "C9": -0.2, "O1": -1.41, "O2": -1.41, "O3": -1.17, "O4": -1.41}, "mean_basin_volumes_Å3": {"N": 12.5, "H": 5.0, "Cu": 10.8, "C": 9.2, "O": 17.2, "S": 5.0}}, "ground_state": {"method": "r²SCAN+rVV10", "program": "our DFT code", "energy_above_hull_meV_per_atom": 191, "magnetic_order": "ferromagnetic", "kind_of_order_is_decided_in_this_method": false}, "notes_on_the_results": {"notes": ["The remaining notes are on the crystal's structure and ground state.", "Its volume ends 6% smaller than in the measured structure from which it began. The calculation leaves out thermal and zero-point expansion.", "The magnetic order is undecided, since the lowest states are too close to rank with confidence.", "The gap depends on the order: in r²SCAN+rVV10 and on the same k-points, another state, with opposed spins and no net moment, has a gap that is 0.06 eV wider."]}, "run_times": {"this_property": ["Our DFT code, r²SCAN+rVV10 single point with Bader charges (55 atoms, 96 k-points, spin-polarised): 87 s on 16 vCPUs (AMD EPYC)."]}}